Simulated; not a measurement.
{"material": "amorphous Si₇₉Al₂₁ oxynitride with 70% N", "family": "silicate glasses and oxynitrides", "design": {"base": "Si", "second": "Al", "second_percent": 21, "third": null, "third_percent": 0, "fourth": null, "fourth_percent": 0, "nitrogen": 70}, "nominal_atomic_percent": {"Al": 8.74, "N": 40.88, "O": 17.52, "Si": 32.87}, "method": "One cell of this glass, which learned potentials quenched from the melt and DFT then relaxed. One cell's values scatter about the glass's. Springs kept the hot anions from pairing. So fast a quench leaves more disorder than a real glass has, and the composition may really crystallise or unmix. VASP then calculated the cells in r²SCAN+rVV10 at one k-point, without spin. A learned potential proposes how the ions follow a strain or a field, and directions in which it slides are pinned. That can leave one cell's modulus a fifth too high. The moduli are Voigt's averages, an upper bound. Neighbours are counted within 1.32 times the cation's usual distance to its three nearest anions, and their means are over the cations. The mean bond length averages each kind of bond's median. The formation energy is from the elements' crystals and molecules, with no correction. The electrons' responses are plain r²SCAN's. The spectrum is of independent electrons on a finer mesh, with the empty bands raised by HSE06's shift. Tauc's line is fitted where α is 30,000 to 200,000 per cm, and no gap is given where it ends well below the cells' lowest transitions. The index is at 633 nm, from ε∞ in a finite field, with that spectrum's dispersion.", "check_against_measurements": {"summary": "Against measurements on dense films and bulk glasses of oxides and oxynitrides, this method's mean error, and its root-mean-square error in a change, were: density 1% low and 5% (45 cases); Young's modulus 18% low and 21% (29 cases); index 1% high and 3% (34 cases); dielectric constant κ 3% low and 37% (76 cases); Tauc gap 13% low and 23% (31 cases, and 1 with no value). Over amorphous materials of all sorts, they were 1% high and 2% for 50 bond lengths, and 1% high and 13% for 53 coordination numbers. No formation energy or thermal conductivity was compared.", "properties": {"density": {"bar": "met", "least_change_taken_as_resolved": "12%"}, "Young's modulus": {"bar": "missed, with an error in a change of 21% (23% among films), against a bar of 11% and 64% for predicting no change", "least_change_taken_as_resolved": "26%"}, "refractive index": {"bar": "missed, with an error in a change of 4.1% among films, against a bar of 3.5% and 19% for predicting no change", "least_change_taken_as_resolved": "7%"}, "dielectric constant κ": {"bar": "missed, with an error in a change of 37% (45% among films), against a bar of 15% and 90% for predicting no change", "least_change_taken_as_resolved": "45%"}, "Tauc gap": {"bar": "missed, with an error in a change of 23%, against a bar of 9% and 39% for predicting no change", "least_change_taken_as_resolved": "26%"}, "mean bond length": {"bar": "missed, with an error in a change of 2.7% among films, against a bar of 2% and 22% for predicting no change", "least_change_taken_as_resolved": "4%"}, "mean coordination number": {"bar": "missed, with an error in a change of 13% (15% among films), against a bar of 10% and 69% for predicting no change", "least_change_taken_as_resolved": "17%"}}}, "atoms_in_the_cell": {"Al": 9, "N": 41, "O": 18, "Si": 33}, "density_g_per_cm3": 2.866, "youngs_modulus_gpa": 197.434, "mean_coordination": 4.0, "mean_bond_length_angstrom": 1.736, "formation_energy_ev_per_atom": -1.616, "static_dielectric_constant": 7.489, "refractive_index": 1.879, "tauc_gap_ev": 4.784, "bulk_modulus_gpa": 137.059, "shear_modulus_gpa": 78.352, "electronic_dielectric_constant": 3.446, "hse06_gap_between_levels_at_gamma_ev": 4.314, "failures": [], "structure_from_the_learned_potential": {"cubic_cell_side_angstrom": 10.563, "positions_angstrom": {"Al": [[7.807, 5.122, 4.878], [6.23, 9.006, 2.246], [4.881, 10.151, 9.723], [5.247, 2.116, 3.884], [1.27, 9.172, 5.217], [9.65, 10.054, 9.903], [5.367, 2.485, 7.225], [10.522, 4.242, 9.361], [2.329, 6.189, 4.487]], "N": [[1.517, 4.995, 10.434], [2.363, 4.492, 5.073], [2.731, 1.669, 9.782], [10.27, 3.362, 0.412], [9.509, 5.875, 9.429], [9.696, 9.071, 5.095], [5.706, 8.751, 0.374], [0.283, 5.034, 7.442], [8.095, 5.089, 2.911], [9.465, 5.937, 4.93], [2.57, 3.753, 7.891], [9.621, 7.562, 7.243], [3.503, 6.778, 0.66], [6.782, 2.387, 3.008], [9.262, 1.677, 2.252], [6.26, 7.358, 3.034], [3.811, 1.469, 7.191], [8.176, 0.881, 5.014], [3.941, 0.991, 3.497], [1.337, 2.097, 3.404], [7.723, 6.86, 0.743], [7.669, 9.969, 2.864], [0.584, 4.727, 2.995], [7.119, 1.744, 7.545], [5.946, 5.259, 4.811], [7.27, 8.911, 6.451], [4.764, 9.587, 7.952], [1.869, 9.98, 6.748], [0.382, 3.195, 5.749], [5.511, 4.894, 2.022], [8.231, 3.644, 5.821], [0.786, 10.28, 9.43], [1.611, 0.69, 1.458], [4.482, 9.653, 5.453], [8.739, 1.122, 10.029], [9.432, 0.136, 7.52], [1.202, 7.355, 5.241], [4.338, 3.999, 10.086], [5.183, 4.389, 7.387], [9.097, 7.515, 2.928], [3.282, 9.625, 0.015]], "O": [[5.839, 2.309, 5.492], [5.101, 7.196, 6.597], [4.415, 9.131, 2.522], [7.323, 7.905, 8.867], [10.181, 6.063, 1.377], [9.573, 8.475, 10.543], [7.348, 6.113, 6.852], [3.616, 2.616, 1.6], [7.604, 3.355, 0.723], [5.698, 6.123, 9.959], [3.75, 6.527, 3.615], [5.234, 1.259, 10.3], [1.058, 1.691, 7.737], [3.376, 6.105, 8.659], [9.438, 3.036, 8.163], [1.243, 7.275, 9.027], [2.241, 9.557, 3.862], [10.393, 10.045, 2.874]], "Si": [[6.996, 3.891, 2.131], [3.611, 10.356, 6.87], [9.148, 9.125, 3.365], [0.678, 0.113, 7.786], [8.583, 1.54, 8.376], [7.948, 1.096, 3.241], [5.497, 8.81, 6.602], [2.559, 2.094, 8.155], [2.695, 1.584, 2.474], [4.003, 8.426, 0.902], [2.036, 0.206, 10.445], [7.468, 2.158, 5.909], [9.315, 6.889, 0.179], [10.52, 6.558, 8.285], [4.754, 5.37, 0.507], [3.931, 4.604, 8.494], [5.75, 5.693, 6.449], [7.661, 6.739, 2.4], [8.941, 2.366, 0.683], [5.267, 6.023, 3.447], [10.114, 7.339, 5.59], [8.574, 10.055, 6.058], [1.593, 4.195, 6.571], [0.548, 4.618, 1.2], [1.102, 3.567, 4.235], [4.066, 2.371, 0.029], [3.787, 9.91, 3.911], [2.333, 6.371, 9.905], [9.781, 5.852, 3.193], [7.904, 7.573, 7.387], [0.282, 1.009, 2.492], [6.583, 7.433, 10.222], [9.686, 3.839, 6.652]]}}, "structure_relaxed_by_dft": {"cubic_cell_side_angstrom": 10.559, "positions_angstrom": {"Al": [[7.807, 5.13, 4.887], [6.224, 9.007, 2.239], [4.879, 10.145, 9.72], [5.237, 2.127, 3.867], [1.273, 9.169, 5.215], [9.64, 10.052, 9.9], [5.365, 2.486, 7.209], [10.503, 4.238, 9.346], [2.351, 6.205, 4.511]], "N": [[1.514, 5.0, 10.434], [2.367, 4.498, 5.072], [2.739, 1.662, 9.776], [10.266, 3.353, 0.396], [9.498, 5.872, 9.425], [9.702, 9.067, 5.094], [5.697, 8.746, 0.371], [0.28, 5.02, 7.451], [8.086, 5.087, 2.913], [9.466, 5.935, 4.927], [2.581, 3.758, 7.89], [9.616, 7.557, 7.242], [3.499, 6.777, 0.666], [6.783, 2.381, 3.001], [9.26, 1.683, 2.248], [6.26, 7.36, 3.024], [3.808, 1.476, 7.182], [8.174, 0.877, 5.01], [3.932, 0.984, 3.502], [1.339, 2.1, 3.4], [7.72, 6.864, 0.74], [7.666, 9.96, 2.865], [0.567, 4.706, 2.989], [7.11, 1.738, 7.534], [5.947, 5.264, 4.81], [7.268, 8.906, 6.444], [4.767, 9.593, 7.95], [1.868, 9.983, 6.743], [0.385, 3.194, 5.744], [5.502, 4.889, 2.03], [8.234, 3.64, 5.813], [0.775, 10.29, 9.421], [1.608, 0.691, 1.451], [4.479, 9.644, 5.453], [8.722, 1.117, 10.028], [9.427, 0.145, 7.513], [1.209, 7.351, 5.259], [4.335, 3.994, 10.09], [5.194, 4.386, 7.39], [9.102, 7.51, 2.929], [3.274, 9.615, 0.004]], "O": [[5.838, 2.316, 5.479], [5.098, 7.192, 6.603], [4.408, 9.126, 2.516], [7.312, 7.887, 8.856], [10.171, 6.057, 1.375], [9.581, 8.473, 10.545], [7.354, 6.108, 6.83], [3.617, 2.61, 1.607], [7.601, 3.363, 0.719], [5.69, 6.115, 9.971], [3.753, 6.536, 3.61], [5.239, 1.247, 10.319], [1.068, 1.697, 7.725], [3.382, 6.109, 8.661], [9.425, 3.033, 8.168], [1.243, 7.271, 9.023], [2.236, 9.54, 3.852], [10.381, 10.05, 2.87]], "Si": [[6.991, 3.889, 2.131], [3.609, 10.356, 6.871], [9.147, 9.118, 3.365], [0.675, 0.123, 7.778], [8.568, 1.535, 8.375], [7.949, 1.091, 3.236], [5.496, 8.806, 6.605], [2.564, 2.1, 8.153], [2.691, 1.574, 2.475], [3.995, 8.427, 0.901], [2.033, 0.202, 10.434], [7.466, 2.156, 5.901], [9.307, 6.887, 0.176], [10.512, 6.554, 8.286], [4.736, 5.364, 0.52], [3.942, 4.608, 8.496], [5.748, 5.689, 6.449], [7.663, 6.74, 2.396], [8.935, 2.367, 0.679], [5.271, 6.027, 3.445], [10.118, 7.331, 5.592], [8.572, 10.053, 6.056], [1.597, 4.189, 6.574], [0.542, 4.61, 1.193], [1.108, 3.569, 4.234], [4.071, 2.368, 0.032], [3.781, 9.899, 3.91], [2.336, 6.373, 9.907], [9.776, 5.841, 3.196], [7.903, 7.568, 7.377], [0.282, 1.015, 2.486], [6.576, 7.427, 10.218], [9.682, 3.829, 6.649]]}}, "run_times": ["melt and quench on the learned potential PET-MAD-S 1.6, 6 runs (96 to 101 atoms): 3,191 to 3,354 s each on 4 vCPUs (Intel Xeon).", "r²SCAN+rVV10 relaxation in VASP, 6 runs (96 to 101 atoms): 212 to 327 s each on 16 vCPUs (AMD EPYC, Intel Xeon).", "r²SCAN response to a field in VASP, 4 runs (96 to 101 atoms): 388 to 827 s each on 16 vCPUs (AMD EPYC, Intel Xeon).", "r²SCAN+rVV10 force constants in VASP, 4 runs (96 to 101 atoms): 318 to 571 s each on 16 vCPUs (AMD EPYC, Intel Xeon).", "r²SCAN+rVV10 elastic constants in VASP, 6 runs (96 to 101 atoms): 555 to 867 s each on 16 vCPUs (AMD EPYC, Intel Xeon).", "HSE06 levels in VASP, 4 runs (96 to 101 atoms): 75 to 130 s each on 16 vCPUs (AMD EPYC, Intel Xeon).", "r²SCAN optical spectrum in VASP, 4 runs (96 to 101 atoms): 351 to 425 s each on 16 vCPUs (AMD EPYC, Intel Xeon)."]}